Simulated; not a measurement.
{"formula": "TiTa3Cr8", "space_group": "R3m", "property": "magnetic ground state among collinear orders", "method": {"name": "r²SCAN", "program": "dft", "known_error": "On metals of V to Ni other than oxides and halides in our tests, it told rightly whether a magnet has a net moment or is an antiferromagnet in 82 of 96, made strong magnets' net moments 14% too large on average, and gave moments to 13 of 22 that have no magnetic order. Its competing phases and elements may have used any of our builds. Put on one zero, their energies agreed within 0.13 meV per atom in nine of ten, but about one magnetic run in fifty ended in another state."}, "notes": ["The values leave out spin–orbit coupling.", "r²SCAN puts the magnetic metals Cr, Fe and Co too low in energy beside many of their compounds, so one that has been made can seem unstable, most of all where that element is among its competing phases."], "values": {"magnetic_order": "none", "kind_of_order_is_decided_in_this_method": true, "net_moment_μB_per_formula_unit": 0.0}, "structure": {"cell": {"a": 4.861, "c": 23.814}, "sites": [["Ti", "3a", 0, 0, 0], ["Ta", "3a", 0, 0, 0.1243], ["Ta", "3a", 0, 0, 0.4998], ["Ta", "3a", 0, 0, 0.6255], ["Cr", "3a", 0, 0, 0.3124], ["Cr", "3a", 0, 0, 0.8124], ["Cr", "9b", 0.1665, 0.8335, 0.8961], ["Cr", "9b", 0.1669, 0.8331, 0.3954]], "relaxed_in": "r²SCAN", "starting_structure": "a guess, made by putting other elements into another crystal's structure, and relaxing or resizing it with learned potentials"}, "ground_state": {"method": "r²SCAN", "program": "dft", "energy_above_hull_meV_per_atom": 55}, "notes_on_the_results": {"notes": ["No lower state came from starting with parallel or opposed spins."]}}